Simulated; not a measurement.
{"formula": "C4H16N10O6Se", "space_group": "P-1", "property": "orbital make-up of the electronic states", "method": {"name": "r²SCAN+rVV10, with Löwdin's projections of the states", "program": "our DFT code", "known_error": "In our tests on 61 crystals, our DFT code and VASP agreed within 0.05 eV on a centre and 1 point on a share nine times in ten, but another choice of orbitals often changes a share by 10 to 60% of itself, and typically moves a centre by 0.1 eV, or by 0.3 for an early metal's d and 0.7 for a metal's p."}, "notes": ["Our DFT code projects the states on free atoms' orbitals, made orthogonal by Löwdin's method, and our own script averages over energy, so counts and shares are approximate.", "A shell's centre is the mean energy of the middle 80% of its filled states, over all its element's atoms, and its marks are the means around their 10% and 90% points. Its count includes its share of the bonds, so a formally empty shell has one too.", "Energies are from the valence-band top, and states are counted down to −12 eV. A shell may have gaps between its marks, so its centre is a mean and needn't be a level. Weight in a distant band can pull a mark far out, and the centre too.", "The shares of the highest filled and the lowest empty state are means over any states that are degenerate with them. Those within 0.3 eV can differ, since a flatter band nearby can outweigh that state.", "These states are calculated without spin–orbit coupling, which would split Se 4p.", "The remaining notes are on the crystal's structure and ground state.", "In a crystal of molecules, the gap in r²SCAN+rVV10 was typically 35 to 45% narrower than by G₀W₀ in our tests."], "caution": "Some of these results are doubtful; see the notes after them.", "values": {"filled_shells": {"C 2p": {"electrons_per_atom": 1.9, "centre_eV": -7.27, "lower_mark_eV": -10.9, "upper_mark_eV": -3.4}, "H 1s": {"electrons_per_atom": 0.4, "centre_eV": -8.48, "lower_mark_eV": -10.7, "upper_mark_eV": -6.4}, "O 2p": {"electrons_per_atom": 4.9, "centre_eV": -4.14, "lower_mark_eV": -8.2, "upper_mark_eV": -2.3}, "N 2p": {"electrons_per_atom": 3.7, "centre_eV": -5.94, "lower_mark_eV": -10.3, "upper_mark_eV": -1.3}, "Se 4p": {"electrons_per_atom": 1.4, "centre_eV": -6.78, "lower_mark_eV": -8.2, "upper_mark_eV": -5.6}}, "shares_within_0.3_eV_of_the_valence_band_top_percent": {"N 2p": 88, "C 2p": 9, "O 2p": 1, "the rest": 2}, "shares_within_0.3_eV_of_the_conduction_band_bottom_percent": {"O 2p": 33, "H 1s": 19, "N 2p": 2, "C 2p": 1, "the rest": 45}, "shares_of_the_highest_filled_state_percent": {"N 2p": 87, "C 2p": 10, "O 2p": 1, "the rest": 2}, "shares_of_the_lowest_empty_state_percent": {"O 2p": 30, "H 1s": 23, "N 2p": 2, "the rest": 45}}, "structure": {"cell": {"a": 6.076, "b": 6.201, "c": 17.89, "alpha": 95.85, "beta": 99.81, "gamma": 96.73}, "sites": [["C", "2i", 0.0746, 0.2757, 0.0652], ["C", "2i", 0.2248, 0.7766, 0.026], ["C", "2i", 0.2759, 0.226, 0.4832], ["C", "2i", 0.4302, 0.7136, 0.4229], ["H", "2i", 0.0231, 0.7718, 0.1122], ["H", "2i", 0.0637, 0.7799, 0.5293], ["H", "2i", 0.0484, 0.1896, 0.3854], ["H", "2i", 0.0641, 0.0253, 0.2575], ["H", "2i", 0.1158, 0.2905, 0.1816], ["H", "2i", 0.1447, 0.6379, 0.3424], ["H", "2i", 0.2497, 0.7073, 0.9079], ["H", "2i", 0.2745, 0.1923, 0.2919], ["H", "2i", 0.2398, 0.2941, 0.6006], ["H", "2i", 0.315, 0.7039, 0.6908], ["H", "2i", 0.3644, 0.337, 0.1457], ["H", "2i", 0.4037, 0.9558, 0.7191], ["H", "2i", 0.3901, 0.7007, 0.3066], ["H", "2i", 0.465, 0.8102, 0.1213], ["H", "2i", 0.4351, 0.2163, 0.9651], ["H", "2i", 0.491, 0.1971, 0.4007], ["O", "2i", 0.0182, 0.2335, 0.7957], ["O", "2i", 0.1099, 0.1742, 0.2842], ["O", "2i", 0.1694, 0.4251, 0.6827], ["O", "2i", 0.3295, 0.597, 0.8276], ["O", "2i", 0.4202, 0.829, 0.6839], ["O", "2i", 0.4447, 0.2131, 0.7739], ["N", "2i", 0.0387, 0.7709, 0.0556], ["N", "2i", 0.0671, 0.1924, 0.4435], ["N", "2i", 0.1548, 0.262, 0.0012], ["N", "2i", 0.1574, 0.7498, 0.9492], ["N", "2i", 0.1928, 0.3102, 0.1362], ["N", "2i", 0.3162, 0.6627, 0.3512], ["N", "2i", 0.3446, 0.735, 0.4855], ["N", "2i", 0.3373, 0.2588, 0.5604], ["N", "2i", 0.4363, 0.8117, 0.0634], ["N", "2i", 0.4664, 0.2303, 0.4561], ["Se", "2i", 0.2396, 0.3668, 0.7711]], "relaxed_in": "r²SCAN+rVV10", "starting_structure": "a measured one from the Crystallography Open Database"}, "ground_state": {"method": "r²SCAN+rVV10", "program": "our DFT code", "energy_above_hull_meV_per_atom": 175, "magnetic_order": "none"}, "notes_on_the_results": {"notes": ["What a shell has below the lowest energy that is counted, as in the 2s bands of N, O and F, is left out, so its count can be short. That limit may run through a band here, so the marks and centres of C 2p, H 1s and N 2p may depend on it.", "The rest of the states lies in shells that aren't named, such as most elements' outer s, or in no orbital, as between the atoms. At the conduction-band bottom it is so large that the named shells are a poor description."]}, "run_times": {"this_property": ["Our DFT code, r²SCAN+rVV10 single point with density of states (74 atoms, 60 k-points, 360-point k-mesh for the density of states): 6.0 min on 16 vCPUs (Intel Xeon)."]}}